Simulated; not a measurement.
{"formula": "CaYSi3", "space_group": "Cmcm", "property": "Bader charges", "method": {"name": "r²SCAN, with Bader's analysis of the density", "program": "our DFT code", "known_error": "In our tests on over 100 crystals, our DFT code's and VASP's mean charges of an element differed by 0.01 e in the median, and by about 0.3 e at most, in perchlorates, where our DFT code's match a calculation with all the electrons."}, "notes": ["Sites are numbered by element in the order of the structure's list, and are given only where an element's atoms differ by 0.05 e or more.", "A Bader charge is not an oxidation state: in a salt it's usually smaller, and in an alloy it also counts how the atoms share the space.", "Our own script averages the atoms' charges, and gives any maximum of the density on a bond between two like atoms of a non-metal or metalloid to those atoms.", "Electrons between the atoms, as in an electride, count as an atom's unless the density has a maximum there."], "structure": {"cell": {"a": 4.235, "b": 24.919, "c": 3.927}, "sites": [["Ca", "4c", 0, 0.2026, 0.25], ["Y", "4c", 0, 0.9316, 0.25], ["Si", "4c", 0, 0.3286, 0.25], ["Si", "4c", 0, 0.5238, 0.25], ["Si", "4c", 0, 0.617, 0.25]], "relaxed_in": "r²SCAN", "starting_structure": "a calculated one from the Alexandria database"}, "values": {"mean_charges_e": {"Ca": 1.29, "Y": 1.61, "Si": -0.97}, "charges_of_unlike_sites_e": {"Si1": -1.14, "Si2": -0.86, "Si3": -0.9}, "mean_basin_volumes_Å3": {"Ca": 14.4, "Y": 16.3, "Si": 24.3}}, "ground_state": {"method": "r²SCAN", "program": "our DFT code", "energy_above_hull_meV_per_atom": 74, "magnetic_order": "none"}, "run_times": {"this_property": ["Our DFT code, r²SCAN single point with Bader charges (10 atoms, 440 k-points): 32 s on 4 vCPUs (Intel Xeon)."]}}